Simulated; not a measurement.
{"subject": "Si with As on 0.781% of the Si sites (3.9×10²⁰ cm⁻³)", "series": ["Dopants on 0.781% of the Si sites of Si (3.9×10²⁰ cm⁻³)", "As in Si"], "host": {"name": "Si", "space_group": "Fd-3m", "conventional_vectors_ang": {"a": [5.444, 0.0, 0.0], "b": [0.0, 5.444, 0.0], "c": [0.0, 0.0, 5.444]}, "about": "Its lattice was relaxed beforehand in our DFT code, with r²SCAN.", "conduction_edge_at": "0.83 of the way from Γ to X", "valence_edge_at": "Γ"}, "cell": {"about": "One neutral dopant in a periodic cell with the undoped lattice, so the dopants form an ordered array, all of them substitutional, with no pairs, clusters or compensating defects. It doesn't show whether so much can be dissolved, or how much of it would be active in a real sample. In particular, one neutral dopant can't form a negative DX centre by taking another's electron.", "formula": "Si127As", "nearest_dopants_apart_ang": 15.4, "vectors_ang": [[0.0, 10.889, 10.889], [10.889, 0.0, 10.889], [10.889, 10.889, 0.0]]}, "structure": {"method": "r²SCAN in VASP 6.6.1 (our patched build), on a k-mesh of 3×3×3, through Γ, with our own optimiser. PBEsol first relaxed 6 starts with no symmetry in a cell of 64 atoms: the dopant on its site, with its neighbours moved out or in, with a bond broken in either of two ways, and shaken. r²SCAN then relaxed the lowest few there, each with the symmetry that it nearly had, and the best once more with no symmetry and a bond stretched. The lowest, and up to three others that might be lower at this concentration, were then relaxed in this cell. A form with less symmetry is taken only if it's lower by about 0.03 eV. In r²SCAN, a dopant whose valence differs from the replaced atom's began with a moment, and unless one is given lost it, or was lower without it. A hybrid's own relaxation, which wasn't run, might trap a carrier that this leaves free.", "site": "Si site, beside 4 Si", "point_group": "-43m", "keeps_the_site's_symmetry": true, "dopant's_move_ang": 0.0, "bonds_ang": ["Si 2.429", "Si 2.429", "Si 2.429", "Si 2.429"], "the_replaced_atom's_bonds_ang": ["Si 2.357", "Si 2.357", "Si 2.357", "Si 2.357"], "atoms_near_the_dopant_ang": ["As 0.000 0.000 0.000", "Si -1.403 1.402 1.402", "Si 1.402 -1.402 1.402", "Si -1.402 -1.402 -1.402", "Si 1.402 1.402 -1.402", "Si 2.731 2.731 0.015", "Si -2.731 -2.731 0.015", "Si 2.731 0.015 2.731", "Si -0.015 -2.731 2.731", "Si -2.731 0.015 -2.731", "Si -0.015 2.731 -2.731", "Si 0.015 2.731 2.731", "Si -2.731 -0.015 2.731", "Si -2.731 2.731 -0.015", "Si 0.015 -2.731 -2.731", "Si 2.731 -0.015 -2.731", "Si 2.731 -2.731 -0.015"]}, "lattice_strain": {"method": "r²SCAN in VASP 6.6.1 (our patched build): the doped cell's stress, less the undoped cell's and corrected for the plane waves' cutoff and the forces left on its atoms, over the host's stiffness. This is the strain that would free the cell, to first order, averaged over the dopant's orientations. It includes the free carriers' own effect. The bands below are at the undoped lattice, and the gap's further change is the undoped host's under this strain, in r²SCAN.", "known_error": "Against measured lattices, for 17 dopants in Si, Ge, diamond, GaAs, GaSb and two oxides, the median error in the strain over the dopants' density was 0.25 Å³, or 9%, with every sign right, which passed our check. In those oxides, Nb's in SrTiO₃ was 1% too large, and Sn's in In₂O₃ 37% too small. It has no layered host.", "mean_linear_strain_percent": -0.001, "linear_strain_over_the_dopants'_density_ang3": -0.03, "gap's_further_change_eV": 0.0}, "bands": {"method": "Each method is a self-consistent run in VASP 6.6.1 (our patched build) on the structure above, with a Gaussian smearing of 0.08 eV and no spin–orbit coupling. Our own script unfolds its orbitals by projecting them on the host's Bloch states. A doped cell's band edge is where most of the weight of the host's edge state has gone, so the dopant's own states may lie in the gap beyond it. Where the dopant splits degenerate states, an edge or valley is the mean of those that fold onto one k-point of the cell. Changes are from the same cell with no dopant, and an edge's own shift is against the mean potential at the cores of the host's atoms beyond the dopant's neighbours. A share on an atom is that of the weight within all the atoms' spheres. Carriers count as free where over half of their orbital (or 35%, if that gives a whole number of them) lies on the host's few states nearest the edge, or nearly all on its nearest dozen, and the edge itself holds some. Two filled orbitals that share one such state evenly count as one. The plane waves reach 330 eV, with the PAW files As_GW and Si_GW. The undoped host's Fermi surface for that many carriers comes from fine k-meshes of its primitive cell, in the same method, at 0 K, and gives the rigid bands' values. The unfolded band's shift and slope at 4 pairs of k-points then give the values with the dopant, and those with the same carriers in a uniform background in its place. Those points lie away from the array's Bragg planes, on HSE06's surface for the nearest of 0.5, 1, 2 or 3 carriers in the cell. An ordered array also slows an orbital just by mixing in the host's states that it folds nearby, as a random alloy wouldn't. So the slope is divided by that which the same mixture of up to 14 of the nearest would have in the rigid bands. The Fermi level and the edges keep the array's repulsion between those states, except among nearly level ones, whose mean is taken. The optical mass is ne²/ε₀ωp², with ωp unscreened, so a measured plasma edge lies lower by about √ε∞. It has no enhancement by phonons. None of these functionals has the carriers' dynamical screening, which narrows a real doped crystal's gap, and only the hybrid has part of their exchange. The array folds host states near the conduction edge onto each other, and the dopant's self-consistent potential mixes them. The scattering potential is the root-mean-square matrix element between those that first become nearly level, about 0.04 eV from the edge and 0.58 Å⁻¹ apart, times the cell's volume. Where a second band is nearly level at the same wavevector, the mean includes the element with it too, which may be zero by symmetry. In the Born approximation the rate of scattering between them goes as its square. It isn't a mobility, and says nothing of scattering between other states. It's left out where the dopant mixes them strongly with further levels.", "known_error": "The masses missed our check against measured plasma energies: for 10 pairs of host and dopant, HSE06's median error was 32%, and the meta-GGAs' 19 to 34%. In HSE06, Mo in In₂O₃ got no mass, and counts as a miss. P in Ge was within 1%, Sn in In₂O₃ about 10% too light, C in GaAs 45% too heavy, and Nb in SrTiO₃ 65% too light. Two labs' masses for Al in ZnO themselves differ by a factor of 1.8. The rise of the absorption edge, or of the Fermi level over the valence edge, missed our check: for 10 donors in oxides and GaN, HSE06's was always above the measured one, by a median of 0.24 eV, or 82%, and the meta-GGAs' by 0.23 to 0.29 eV. It had the right order in 39 of the 41 pairs of one lab's samples that differ by over 0.05 eV. The gap's narrowing by carriers missed our check: for Si in β-Ga₂O₃ and Zn in GaAs, HSE06 gave only about 12% of that inferred from measurements, and the meta-GGAs about 5%. In our tests on F in ZnO and Al in Si, a cutoff of 620 eV with finer grids moved the meta-GGAs' change of gap, Fermi level and mass by at most 1%. For Al in 54 atoms of Si, a finer k-mesh moved HSE06's by 3%, 1% and under 1%. The array's shape matters. For 147 dopants in two shapes of cell, scaled to one concentration, r²SCAN's change of gap differed by a median of 0.012 eV (28% of it), and for one in ten by over 0.04 eV, or more than its own size. Between two shapes of cell, for 120 donors and acceptors in r²SCAN, the dopant's effect on the Fermi level differed by a median of 0.006 eV (2% of its depth), and for one in ten by over 0.04 eV (9%). Its effect on the mass differed by under 4% of the mass for nine in ten.", "HSE06, a screened hybrid": {"k_mesh": "2×2×2, through Γ", "spin": "It was run without spin.", "outcome": "Each dopant gives 1 free electron to the host's conduction band, or 3.9×10²⁰ cm⁻³.", "undoped_gap_eV": 1.143, "gap_change_eV": -0.024, "conduction_edge": {"shift_eV": -0.048, "weight_kept_percent": 96, "on_the_dopant_percent": 2.7}, "valence_edge": {"shift_eV": -0.024, "weight_kept_percent": 99, "on_the_dopant_percent": 0.7}, "free_electrons": {"with_the_dopant": {"fermi_level_above_the_conduction_edge_eV": 0.16, "fermi_level_above_the_valence_edge_eV": 1.279, "optical_mass_in_electron_masses": 0.334, "unscreened_plasma_energy_eV": 1.27}, "undoped_in_a_uniform_background": {"gap_change_eV": -0.014, "fermi_level_above_the_conduction_edge_eV": 0.167, "optical_mass_in_electron_masses": 0.328, "unscreened_plasma_energy_eV": 1.28}, "undoped_with_rigid_bands": {"fermi_level_above_the_conduction_edge_eV": 0.166, "optical_mass_in_electron_masses": 0.329, "unscreened_plasma_energy_eV": 1.27, "states_at_the_fermi_level_per_eV_cm3": 4.3e+21}}, "band_at_the_fermi_surface": {"slope_over_the_undoped_band's": 0.99, "at_each_pair_of_k_points": [0.99, 0.99, 0.99, 0.99], "with_only_the_seven_nearest_put_down_to_the_array": 0.98, "with_the_array's_own_slowing": 0.9, "weight_kept_percent": 90, "on_the_dopant_percent": 3.6, "mostly_in_its_shell": "s", "on_the_replaced_atom_when_undoped_percent": 0.8}, "scattering_potential_for_electrons_eV_ang3": 35.0}, "r²SCAN, a meta-GGA": {"k_mesh": "5×5×5, through Γ", "spin": "It was run without spin.", "outcome": "Each dopant gives 1 free electron to the host's conduction band, or 3.9×10²⁰ cm⁻³.", "undoped_gap_eV": 0.779, "gap_change_eV": -0.015, "conduction_edge": {"shift_eV": -0.039, "weight_kept_percent": 96, "on_the_dopant_percent": 2.7}, "valence_edge": {"shift_eV": -0.025, "weight_kept_percent": 99, "on_the_dopant_percent": 0.6}, "free_electrons": {"with_the_dopant": {"fermi_level_above_the_conduction_edge_eV": 0.156, "fermi_level_above_the_valence_edge_eV": 0.921, "optical_mass_in_electron_masses": 0.34, "unscreened_plasma_energy_eV": 1.25}, "undoped_in_a_uniform_background": {"gap_change_eV": -0.004, "fermi_level_above_the_conduction_edge_eV": 0.163, "optical_mass_in_electron_masses": 0.333, "unscreened_plasma_energy_eV": 1.27}, "undoped_with_rigid_bands": {"fermi_level_above_the_conduction_edge_eV": 0.163, "optical_mass_in_electron_masses": 0.333, "unscreened_plasma_energy_eV": 1.27, "states_at_the_fermi_level_per_eV_cm3": 4.4e+21}, "rigid_bands'_change_with_spin_orbit_coupling": {"fermi_level's_depth_eV": 0.0, "optical_mass_percent": 0}}, "band_at_the_fermi_surface": {"slope_over_the_undoped_band's": 0.98, "at_each_pair_of_k_points": [0.98, 0.98, 0.98, 0.98], "with_only_the_seven_nearest_put_down_to_the_array": 0.97, "with_the_array's_own_slowing": 0.9, "weight_kept_percent": 90, "on_the_dopant_percent": 3.5, "mostly_in_its_shell": "s", "on_the_replaced_atom_when_undoped_percent": 0.8}, "scattering_potential_for_electrons_eV_ang3": 30.0}, "TASK, a meta-GGA made for band gaps": {"k_mesh": "5×5×5, through Γ", "spin": "It was run without spin.", "outcome": "Each dopant gives 1 free electron to the host's conduction band, or 3.9×10²⁰ cm⁻³.", "undoped_gap_eV": 1.024, "gap_change_eV": -0.021, "conduction_edge": {"shift_eV": -0.048, "weight_kept_percent": 94, "on_the_dopant_percent": 3.0}, "valence_edge": {"shift_eV": -0.027, "weight_kept_percent": 99, "on_the_dopant_percent": 0.7}, "free_electrons": {"with_the_dopant": {"fermi_level_above_the_conduction_edge_eV": 0.16, "fermi_level_above_the_valence_edge_eV": 1.164, "optical_mass_in_electron_masses": 0.321, "unscreened_plasma_energy_eV": 1.29}, "undoped_in_a_uniform_background": {"gap_change_eV": -0.009, "fermi_level_above_the_conduction_edge_eV": 0.169, "optical_mass_in_electron_masses": 0.313, "unscreened_plasma_energy_eV": 1.31}, "undoped_with_rigid_bands": {"fermi_level_above_the_conduction_edge_eV": 0.168, "optical_mass_in_electron_masses": 0.314, "unscreened_plasma_energy_eV": 1.3, "states_at_the_fermi_level_per_eV_cm3": 4e+21}}, "band_at_the_fermi_surface": {"slope_over_the_undoped_band's": 0.98, "at_each_pair_of_k_points": [0.98, 0.98, 0.98, 0.98], "with_only_the_seven_nearest_put_down_to_the_array": 0.96, "with_the_array's_own_slowing": 0.87, "weight_kept_percent": 87, "on_the_dopant_percent": 3.9, "mostly_in_its_shell": "s", "on_the_replaced_atom_when_undoped_percent": 0.8}, "scattering_potential_for_electrons_eV_ang3": 39.0}, "LAK, a meta-GGA made for gaps and bonding": {"k_mesh": "5×5×5, through Γ", "spin": "It was run without spin.", "outcome": "Each dopant gives 1 free electron to the host's conduction band, or 3.9×10²⁰ cm⁻³.", "undoped_gap_eV": 1.136, "gap_change_eV": -0.017, "conduction_edge": {"shift_eV": -0.042, "weight_kept_percent": 95, "on_the_dopant_percent": 3.0}, "valence_edge": {"shift_eV": -0.025, "weight_kept_percent": 99, "on_the_dopant_percent": 0.6}, "free_electrons": {"with_the_dopant": {"fermi_level_above_the_conduction_edge_eV": 0.151, "fermi_level_above_the_valence_edge_eV": 1.269, "optical_mass_in_electron_masses": 0.346, "unscreened_plasma_energy_eV": 1.24}, "undoped_in_a_uniform_background": {"gap_change_eV": -0.002, "fermi_level_above_the_conduction_edge_eV": 0.158, "optical_mass_in_electron_masses": 0.337, "unscreened_plasma_energy_eV": 1.26}, "undoped_with_rigid_bands": {"fermi_level_above_the_conduction_edge_eV": 0.158, "optical_mass_in_electron_masses": 0.337, "unscreened_plasma_energy_eV": 1.26, "states_at_the_fermi_level_per_eV_cm3": 4.2e+21}}, "band_at_the_fermi_surface": {"slope_over_the_undoped_band's": 0.97, "at_each_pair_of_k_points": [0.98, 0.97, 0.97, 0.97], "with_only_the_seven_nearest_put_down_to_the_array": 0.96, "with_the_array's_own_slowing": 0.88, "weight_kept_percent": 88, "on_the_dopant_percent": 4.0, "mostly_in_its_shell": "s", "on_the_replaced_atom_when_undoped_percent": 0.8}, "scattering_potential_for_electrons_eV_ang3": 32.0}, "agreement": "The methods agree on the number of free carriers. At the undoped lattice the gap narrows in HSE06, r²SCAN, TASK and LAK. Against the rigid bands', the optical mass changes by no more than 8% in HSE06, r²SCAN, TASK and LAK."}, "run_times": ["PBEsol relaxation of a doped cell in VASP, 6 runs (64 atoms): 172 to 316 s each on 8 vCPUs (AMD EPYC, Intel Xeon).", "r²SCAN relaxation of a doped cell in VASP (64 atoms): 410 s on 16 vCPUs (Intel Xeon).", "r²SCAN relaxation of a doped cell in VASP, 2 runs (64 to 128 atoms): 964 to 1,034 s each on 32 vCPUs (AMD EPYC).", "r²SCAN bands of the doped cell in VASP (128 atoms): 1,443 s on 32 vCPUs (AMD EPYC).", "r²SCAN stress of the doped cell in VASP (128 atoms): 1,705 s on 32 vCPUs (Intel Xeon).", "r²SCAN stress of the undoped cell in VASP (128 atoms): 2,045 s on 32 vCPUs (AMD EPYC).", "r²SCAN bands of the undoped cell in VASP (128 atoms): 1,838 s on 32 vCPUs (AMD EPYC).", "r²SCAN bands of the undoped cell with carriers in a uniform background in VASP (128 atoms): 1,641 s on 32 vCPUs (AMD EPYC).", "TASK bands of the doped cell in VASP (128 atoms): 2,015 s on 32 vCPUs (AMD EPYC).", "TASK bands of the undoped cell in VASP (128 atoms): 1,522 s on 32 vCPUs (AMD EPYC).", "TASK bands of the undoped cell with carriers in a uniform background in VASP (128 atoms): 1,653 s on 32 vCPUs (AMD EPYC).", "LAK bands of the doped cell in VASP (128 atoms): 1,635 s on 32 vCPUs (Intel Xeon).", "LAK bands of the undoped cell in VASP (128 atoms): 1,537 s on 32 vCPUs (AMD EPYC).", "LAK bands of the undoped cell with carriers in a uniform background in VASP (128 atoms): 2,480 s on 32 vCPUs (AMD EPYC).", "HSE06 bands of the doped cell in VASP (128 atoms): 16,680 s on 32 vCPUs (AMD EPYC).", "HSE06 bands of the undoped cell in VASP (128 atoms): 13,068 s on 32 vCPUs (AMD EPYC).", "HSE06 bands of the undoped cell with carriers in a uniform background in VASP (128 atoms): 12,553 s on 32 vCPUs (Intel Xeon)."]}